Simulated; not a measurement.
{"formula": "La2Ni9Si", "space_group": "Cmmm", "property": "magnetic moments under pressure", "method": {"name": "r²SCAN, from cells of slightly less and more volume with the shape and atoms relaxed, at 0 K", "program": "dft", "known_error": "In our tests of r²SCAN on three strongly magnetic metals, the net moment's fall with pressure was within 12% of the measured one in two of them, but three times too small in YFe₂, and in 29 crystals whose d ln m/d ln V was 1 or more, another meta-GGA found no magnetic order in half, and typically differed by a factor of two in the rest."}, "caution": "The crystal's structure or ground state is in some doubt; see the notes after the results.", "values": {"log_moment_slope_with_log_volume": 3.09, "hydrostatic_bulk_modulus_GPa": 148}, "structure": {"cell": {"a": 5.088, "b": 8.367, "c": 7.898}, "sites": [["La", "4k", 0, 0, 0.2407], ["Ni", "2b", 0.5, 0, 0], ["Ni", "4e", 0.25, 0.25, 0], ["Ni", "4f", 0.25, 0.25, 0.5], ["Ni", "8n", 0, 0.339, 0.2517], ["Si", "2c", 0.5, 0, 0.5]], "relaxed_in": "r²SCAN", "starting_structure": "a guess, made by putting other elements into another crystal's structure, and relaxing or resizing it with learned potentials"}, "ground_state": {"method": "r²SCAN", "program": "dft", "energy_above_hull_meV_per_atom": 2, "magnetic_order": "ferromagnetic"}, "notes_on_the_results": {"notes": ["With 2% less and more volume (steps of 0.02 in ln V), and the shape and atoms relaxed, in the same magnetic order, the pressure changes by +3.09 and −2.82 GPa, which is a bulk modulus of 148 GPa. Each 1% of volume changes a by 0.41%, b by 0.33% and c by 0.26%.", "The integral of the spin density's size, which is 0.19 μB per atom, changes by −6.09% when squeezed and by +6.27% when stretched, so d ln m/d ln V is 3.09. The net moment changes by −0.073 and +0.074 μB per formula unit.", "The remaining notes are on the crystal's structure and ground state.", "DFT often gives a metal weak moments that the real one lacks, so this one's may not be real."]}, "run_times": {"this_property": ["r²SCAN relaxation in a fixed cell, 6 runs (12 atoms, 600 k-points, spin-polarised): from 52 s (1 step) to 1.9 min (3 steps) on 16 vCPUs (Intel Xeon), summing to 8.2 min."]}}